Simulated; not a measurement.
{"formula": "RbAg2AuSe2", "space_group": "Pnnm", "property": "orbital make-up of the electronic states", "method": {"name": "r²SCAN+rVV10, with Löwdin's projections of the states", "program": "our DFT code", "known_error": "In our tests on 61 crystals, our DFT code and VASP agreed within 0.05 eV on a centre and 1 point on a share nine times in ten, but another choice of orbitals often changes a share by 10 to 60% of itself, and typically moves a centre by 0.1 eV, or by 0.3 for an early metal's d and 0.7 for a metal's p."}, "notes": ["Our DFT code projects the states on free atoms' orbitals, made orthogonal by Löwdin's method, and our own script averages over energy, so counts and shares are approximate.", "A shell's centre is the mean energy of the middle 80% of its filled states, over all its element's atoms, and its marks are the means around their 10% and 90% points. Its count includes its share of the bonds, so a formally empty shell has one too.", "Energies are from the valence-band top, and states are counted down to −12 eV, or −17 for Rb 4p and Se 4p. A shell may have gaps between its marks, so its centre is a mean and needn't be a level. Weight in a distant band can pull a mark far out, and the centre too.", "The shares of the highest filled and the lowest empty state are means over any states that are degenerate with them. Those within 0.3 eV can differ, since a flatter band nearby can outweigh that state.", "These states are calculated without spin–orbit coupling, which would split Au 5d, Rb 4p and Se 4p.", "The remaining notes are on the crystal's structure and ground state.", "r²SCAN+rVV10 puts Cu's and Ag's filled d levels too high, so such a compound's gap is typically 0.6 to 1.1 eV too narrow, and can close."], "caution": "Some of these results are doubtful; see the notes after them.", "values": {"filled_shells": {"Rb 4p": {"electrons_per_atom": 6.0, "centre_eV": -11.12, "lower_mark_eV": -11.2, "upper_mark_eV": -11.0}, "Ag 4d": {"electrons_per_atom": 9.8, "centre_eV": -4.12, "lower_mark_eV": -5.2, "upper_mark_eV": -2.7}, "Au 5d": {"electrons_per_atom": 9.6, "centre_eV": -4.09, "lower_mark_eV": -5.7, "upper_mark_eV": -2.5}, "Se 4p": {"electrons_per_atom": 4.9, "centre_eV": -2.94, "lower_mark_eV": -5.9, "upper_mark_eV": -1.0}}, "shares_within_0.3_eV_of_the_valence_band_top_percent": {"Se 4p": 64, "Ag 4d": 22, "Au 5d": 10, "the rest": 3}, "shares_within_0.3_eV_of_the_conduction_band_bottom_percent": {"Se 4p": 26, "Ag 4d": 4, "Au 5d": 2, "the rest": 68}, "shares_of_the_highest_filled_state_percent": {"Se 4p": 67, "Ag 4d": 23, "Au 5d": 9, "the rest": 2}, "shares_of_the_lowest_empty_state_percent": {"Se 4p": 30, "Ag 4d": 4, "Au 5d": 2, "the rest": 65}}, "structure": {"cell": {"a": 7.28, "b": 9.534, "c": 4.623}, "sites": [["Rb", "2a", 0, 0, 0], ["Ag", "4g", 0.4381, 0.1763, 0], ["Au", "2c", 0, 0.5, 0], ["Se", "4g", 0.2315, 0.6882, 0]], "relaxed_in": "r²SCAN+rVV10", "starting_structure": "a calculated one from the Alexandria database"}, "ground_state": {"method": "r²SCAN+rVV10", "program": "our DFT code", "energy_above_hull_meV_per_atom": 59, "magnetic_order": "none"}, "notes_on_the_results": {"notes": ["The highest energy at which Rb 4p holds most of the states is −10.96 eV, and the next band begins 4.45 eV above that.", "The rest of the states lies in shells that aren't named, such as most elements' outer s, or in no orbital, as between the atoms. At the conduction-band bottom it is so large that the named shells are a poor description. Most metals' empty p shells aren't projected on, so their neighbours' counts and shares take in part of that weight."]}, "run_times": {"this_property": ["Our DFT code, r²SCAN+rVV10 single point with density of states (12 atoms, 84 k-points, 576-point k-mesh for the density of states): 63 s on 16 vCPUs (Intel Xeon)."]}}